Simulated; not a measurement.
{"formula": "Zr3Al3C", "space_group": "Fd-3m", "property": "orbital make-up of the electronic states", "method": {"name": "r²SCAN, with Löwdin's projections of the states", "program": "our DFT code", "known_error": "In our tests on 61 crystals, our DFT code and VASP agreed within 0.05 eV on a centre and 1 point on a share nine times in ten, but another choice of orbitals often changes a share by 10 to 60% of itself, and typically moves a centre by 0.1 eV, or by 0.3 for an early metal's d and 0.7 for a metal's p."}, "notes": ["Our DFT code projects the states on free atoms' orbitals, made orthogonal by Löwdin's method, and our own script averages over energy, so counts and shares are approximate.", "A shell's centre is the mean energy of the middle 80% of its filled states, over all its element's atoms, and its marks are the means around their 10% and 90% points. Its count includes its share of the bonds, so a formally empty shell has one too.", "Energies are from the Fermi level, and states are counted down to −17 eV. A shell may have gaps between its marks, so its centre is a mean and needn't be a level. Weight in a distant band can pull a mark far out, and the centre too.", "Densities of states are of both spins, and are converged to about 5%, except beside narrow peaks and in dips. Those at the Fermi level are averaged over about 0.1 eV, so beside a steep edge they take in its tail.", "The rest of the states lies in shells that aren't named, such as most elements' outer s, or in no orbital, as between the atoms. Most metals' empty p shells aren't projected on, so their neighbours' counts and shares take in part of that weight."], "values": {"filled_shells": {"Zr 4d": {"electrons_per_atom": 3.0, "centre_eV": -2.0, "lower_mark_eV": null, "upper_mark_eV": -0.2}, "Al 3p": {"electrons_per_atom": 2.3, "centre_eV": null, "lower_mark_eV": null, "upper_mark_eV": -0.8}, "C 2p": {"electrons_per_atom": 3.2, "centre_eV": -2.88, "lower_mark_eV": -4.3, "upper_mark_eV": -1.7}}, "states_at_the_fermi_level_per_eV_per_atom": 0.76, "mean_states_per_eV_per_atom_in_ranges_from_the_fermi_level": {"−1.5 to 0 eV": 0.53, "−0.3 to 0 eV": 0.84, "0 to 0.3 eV": 0.44, "0 to 1.5 eV": 0.43}, "shares_at_the_fermi_level_percent": {"Zr 4d": 70, "Al 3p": 18, "C 2p": 3, "the rest": 9}, "states_at_the_fermi_level_per_eV_per_atom_of_its_element": {"Zr 4d": 1.24, "Al 3p": 0.31, "C 2p": 0.17}}, "structure": {"origin_choice": 2, "cell": {"a": 12.393}, "sites": [["Zr", "48f", 0.4398, 0.125, 0.125], ["Al", "16c", 0, 0, 0], ["Al", "32e", 0.2095, 0.2095, 0.2095], ["C", "16d", 0.5, 0.5, 0.5]], "relaxed_in": "r²SCAN", "starting_structure": "a calculated one from the Alexandria database"}, "ground_state": {"method": "r²SCAN", "program": "our DFT code", "energy_above_hull_meV_per_atom": 79, "magnetic_order": "none"}, "notes_on_the_results": {"notes": ["Part of Al 3p lies far down, among the s bands, which pull its lower mark down to −7.4 eV, and can pull its centre too, which comes out at −3.36 eV, so neither is given as a value.", "Part of Zr 4d lies far down, among the s bands, which pull its lower mark down to −5.8 eV, so that isn't given as a value.", "Within 1.5 eV of the Fermi level the density of states, per eV and atom and averaged over about 0.1 eV, is highest (0.90) at −0.10 eV. It stays above half of that from −0.97 to +0.13 eV. Within 1.5 eV of the Fermi level it is lowest (0.17) at −1.15 eV."]}, "run_times": {"this_property": ["Our DFT code, r²SCAN single point with density of states (28 atoms, 5×5×5 k-mesh, 9×9×9 k-mesh for the density of states): 25 s on 16 vCPUs (Intel Xeon)."]}}